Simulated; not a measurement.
{"formula": "V4MoFe", "space_group": "P4/mmm", "property": "surface energy and work function", "of": {"face": "(1 0 0)", "termination": "half a plane of V2Mo, with V2Fe at 1.50 Å beneath it as cut"}, "method": {"name": "r²SCAN on a slab", "program": "dft", "known_error": "In our r²SCAN tests on four faces of Fe and Ni, work functions were 0.25 to 1.0 eV too low, and Fe's mean surface energy matched measurement; other magnets' are untested."}, "notes": ["The slab was started in the crystal's magnetic order, and no other was tried at the face.", "The surface stress is rough: in our test on one face of a metal, it went from 0.8 to 1.9 N/m with the mesh and the thickness.", "The moments are sizes, for each element's outermost atoms, however deep those lie. Each is within a sphere whose radius is about 0.4 of its atom's shortest bond, so a change in that bond at the face changes the value by that alone.", "The cut leaves half of one plane on each side, and a face that ends in a whole plane can have very different values.", "The slab is bare and stoichiometric. A learned potential (PET-OMat) chose its cut and starting positions, from which r²SCAN relaxed it. A reconstruction may have been missed, and no other thickness was tried.", "The remaining notes are on the crystal's structure and ground state.", "r²SCAN can give a metal moments that are too large, or that the real one lacks, and can choose the wrong order."], "values": {"surface_energy_J_per_m2": 2.98, "work_function_eV": 3.54, "tensile_surface_stress_averaged_over_directions_N_per_m": 1.5, "outer_atoms_move_out_from_slab_middle_A": {"V": -0.14, "Mo": -0.08}, "moment_within_spheres_of_topmost_atoms_μB": {"V": 2.09, "Fe": 2.59}, "their_moment_within_spheres_in_the_crystal_μB": {"V": 1.04, "Fe": 2.24}}, "structure": {"cell": {"a": 2.993, "c": 8.944}, "sites": [["V", "2g", 0, 0, 0.3401], ["V", "2h", 0.5, 0.5, 0.1717], ["Mo", "1a", 0, 0, 0], ["Fe", "1d", 0.5, 0.5, 0.5]], "relaxed_in": "r²SCAN", "starting_structure": "a calculated one from the Alexandria database", "slab": {"atoms": 48, "thickness_A": 12.0, "surface_cell": {"a": 2.99, "b": 17.89, "gamma": 90.0}}}, "ground_state": {"method": "r²SCAN", "program": "dft", "energy_above_hull_meV_per_atom": 0, "magnetic_order": "antiferromagnetic"}, "notes_on_the_results": {"notes": ["The cut breaks 33.6 V–V (2.60 to 2.99 Å), 14.9 V–Fe (2.55 Å), 14.9 V–Mo (2.61 Å), 3.7 Fe–Fe (2.99 Å) and 3.7 Mo–Mo (2.99 Å) bonds per nm², for the two new faces together.", "Another cut of this face gives 2.92 J/m², as the mean of its two sides.", "Another cut of this face gives 2.94 J/m²."]}, "run_times": {"this_property": ["The learned potential PET-OMat, first guess at the structure, which DFT may not use (12 atoms): 8 s on 4 vCPUs (Intel Xeon).", "The learned potential PET-OMat, screening and relaxations of candidate slabs, 3 runs (at most 96 atoms): from 29 s (1 face) to 3.2 min (12 faces) on 16 vCPUs, summing to 4.5 min.", "r²SCAN relaxation in a fixed cell, 6 runs (spin-polarised, cell with vacuum): from 41 s (12 atoms, 169 k-points, 6 steps) to 9.3 min (48 atoms, 39 k-points, 11 steps) on 16 vCPUs, summing to 26 min.", "r²SCAN single point, 9 runs (spin-polarised): from 32 s (12 atoms, 361 k-points, cell with vacuum) to 8.0 min (60 atoms, 52 k-points, cell with vacuum) on 16 vCPUs, summing to 26 min.", "Together these used 15 vCPU-hours.", "These runs were for 6 cuts of its faces together."]}}